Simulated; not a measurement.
{"film": "amorphous In–Ga–Zn oxide (In:Ga:Zn = 2:2:1)", "defect": "one N in place of an O", "series": "N atoms in place of O in amorphous In–Ga–Zn oxide (In:Ga:Zn = 2:2:1), from site to site", "method": "Plane-wave PAW DFT in our DFT code, at the one k-point (¼, ¼, ¼) and at the film's own fixed lattice. r²SCAN found the structures, with the middle of a smooth cutoff at 330 eV in the searches and then at 540 eV. HSE06, DD-PBE0 and HISS are single points at those structures, at 510 eV. DD-PBE0 has 1/ε∞ = 0.278 of exact exchange, by the film's calculated ε∞, and HISS is a double range-separated hybrid. An even number of electrons was relaxed without spin, and then tested for a lower magnetic state in r²SCAN, but not in the hybrids. \"HSE06, relaxed\" is no single point, but has each structure converged again in HSE06. At each charge DFT relaxed starting structures about the site. Where a first round of those gave a form of the wanted sort, with an even number of electrons, a learned potential proposed more. The lowest form of that sort was taken, which needn't be the lowest in the cell. Where hops were searched, it then settled, step by step, into any lower minimum that it reaches with its charge kept, either over less than 0.2 eV or, if that minimum is no hop away, by a way no higher than its lowest hop. The film wasn't annealed about it. At −1 it's the ion N³⁻ at the chosen O's site, or within 2.5 Å of it. At 0 that N has one hole, and at +1 it's bonded to a neighbouring O, wherever the two then lie. A lone N with two holes, or one that is bonded to several O, wasn't searched. A single hole counts as trapped if two atoms have at least 0.45 of its spin in r²SCAN, by Hirshfeld's moments. r²SCAN tends to spread a hole, and to distort the film too little about it. It may find none where a hybrid would, and the hybrids' single points may bind one too weakly. That, or a missed form, would make the correlation energy U too low. A formation energy has the Fermi level at the same method's conduction edge, counts N from ½N₂ and O from ½O₂ at rest, and has Kumagai and Oba's correction for a charge's images. A level (q/q′) is the Fermi level at which those charges' lowest forms tie. Unless they say otherwise, levels are counted from the same method's conduction edge in the perfect cell, with its atoms at rest, so a positive one is in the band. The valence edge is that cell's highest filled level, and a level under it means that the holes would rather be in the band. Two charges' forms may lie at different places, and what is calculated from both then includes the energy of that move. The edges are from a 2×2×2 mesh through Γ. Electrons that spread over more than a quarter of the atoms are the band's, and give no value. Atoms' charges and spins, lengths and harmonic wavenumbers are r²SCAN's, the last with all but the defect's own atoms held. A free energy adds the ideal gases, those atoms' modes and an O₂'s spin states, less the chosen O's three modes for each O of the film that those atoms include or replace, and no other change in the film's vibrations or edges. To see whether the glass itself had relaxed, each of r²SCAN's forms was undone and relaxed, which can miss a gain. A form one hop away wasn't, and may include one. It's the end of a hop that was recorded, and others may end lower. In, Ga and Zn count as bonded to O, F or N within 2.65, 2.35 and 2.5 Å, and to Cl within 0.35 more. Two anions are bonded within 2.1 Å, or 2.3 with Cl. A metal's count of O leaves out an added O₂. Its bond to O is broken or made if it passes that length by 0.15 Å on both sides. Coordinates are in Å from the middle of the defect's anions, or from the O that has most of a lone hole, as are a form's distances to the chosen site and to other forms. The film's change leaves out any atom that is added or taken out, with its bonds.", "film's_making": "The film is modelled by 8 cubic, periodic and stoichiometric cells of 168 atoms, with no surface and no hydrogen of their own. A learned potential cooled each from a melt, at 10 K/ps from 1,900 to 700 K, at no pressure. r²SCAN relaxed the cells to zero pressure, though a cube keeps a shear stress of about 1 GPa, and aged them: it put a vacancy (neutral, and +2) or a proton at each O, or a hydride beside each metal atom, relaxed, undid that and relaxed again, and kept any form that was over 0.04 eV lower with no O–O or metal–metal bond. A wider search can still find lower ones. A sputtered or ALD film isn't made so, and its structure may differ.", "known_errors": "At 30 sites of ten such defects in three compositions, r²SCAN's search was repeated with up to twice the starts and other random shakes. Of their 55 forms, 51 kept their energy within 0.05 eV. The other four differed by 0.3 to 0.5 eV (20 to 35% of r²SCAN's mean gap), two each way, so a search can miss a lower form. In cells four times as large, relaxed again in r²SCAN at the lower cutoff and with no new search, 55 formation energies moved by 0.13 eV, and 39 levels by 0.12 (root mean squares; both about 9% of that gap). Those of charged added O, of two holes and of two trapped electrons moved by up to 0.5. At the same structures, 16 r²SCAN levels differed in VASP by 0.04 eV, and 47 formation energies by 0.08 (root mean squares; 3 and 6% of that gap). From each method's conduction edge, 27 two-electron levels of added O, and of N, F or Cl in an O's place, lay on average 0.60 eV higher in r²SCAN than in the RPA with G₀W₀'s edge, and 0.42 higher in HSE06 (20 and 14% of G₀W₀'s gap). DD-PBE0's and HISS's differed from the RPA's by 2 and 4% of it (root mean squares).", "lab_check": "No energy or level of this defect in an amorphous film was compared with a measurement, so those and their trends with composition are unchecked. In crystals, the enthalpies of making Zn₃N₂, GaN and InN from their metals' oxides and N₂, with O₂ given off, were compared with measured ones, at 298 K and with r²SCAN's harmonic modes. HSE06's were 8% too low (0.39 eV for each N; a root mean square), which misses our bar of 0.2 eV, DD-PBE0's 8%, r²SCAN's 6% and HISS's 3%. HSE06's changes between metals were off by 22% of the measured changes, within our bar of 50%. In crystalline ZnO, the (0/−1) level's depth under the conduction edge was compared with a measured optical threshold. HSE06's was 45% too shallow (0.95 eV), which misses our bar of 0.3 eV, r²SCAN's 72%, DD-PBE0's 30% and HISS's 27%, though a threshold can overstate a level's depth. There HSE06 puts most of the neutral form's hole on N, as is observed. The level's change between oxides is unchecked. HSE06's gap of amorphous InGaZnO₄ is 21% under measured ones, and DD-PBE0's and HISS's are 8 to 9% over.", "cell": {"atoms": "In28 Ga28 Zn14 O98", "side_Å": 12.84, "film's_density_g/cm³": 5.88}, "site": "cell 3, site 73 (In2GaZn), an O that was chosen at random, apart from its cell's others", "that_O_in_the_perfect_film": {"its_metals_(and_how_many_O_each_has)": "Ga at 1.93 Å (5 O), In at 2.09 Å (6 O), Zn at 2.15 Å (5 O), In at 2.15 Å (6 O)", "Bader_charge_e": -1.29, "electron's_potential_energy_over_the_mean_at_O_eV": 0.17, "atoms_within_3.5_Å_of_it_xyz": "O 0.00 0.00 0.00; Ga -0.37 0.87 1.68; In -1.87 -0.87 -0.34; Zn 1.50 1.47 -0.44; In 1.43 -1.59 0.27; O -1.84 -0.39 1.83; O 0.48 2.43 0.99; O 2.79 0.16 0.25; O 1.15 0.22 2.62; O -1.46 -0.34 -2.46; O -0.33 -2.90 0.17; O 1.05 -1.84 -2.04; O 1.45 1.00 -2.41; Ga 0.29 -0.45 -3.00; O -0.61 2.78 -1.83"}, "cell's_gap_eV": {"r²SCAN": 1.36, "HSE06": 2.49, "DD-PBE0": 3.46, "HISS": 3.41, "HSE06, relaxed": 2.51}, "calculated_static_permittivity_in_the_correction": 12.5, "charges": [{"charge": "+1", "starting_structures": "33", "it_is": "N bonded to an O", "bonds": ["O–N at 1.531 Å"], "its_anions": [{"atom": "O", "its_metals_(and_how_many_O_each_has)": "Ga at 1.94 Å (5 O), Zn at 2.01 Å (4 O)", "Bader_charge_e": -0.92}, {"atom": "N", "its_metals_(and_how_many_O_each_has)": "Zn at 2.08 Å (3 O), In at 2.13 Å (5 O), In at 2.13 Å (4 O)", "Bader_charge_e": -0.87}], "from_the_chosen_site_Å": 1.79, "film's_change": {"furthest_move": "O by 0.80 Å", "move_over_0.5_Å": "4 O", "bonds_broken": "2 In–O and 1 Ga–O", "bonds_made": "2 In–O"}, "atoms_within_3.5_Å_xyz": "O 0.18 -0.42 -0.61; N -0.18 0.42 0.61; Ga -0.30 0.93 -1.92; Zn -0.41 -2.31 -0.25; In 0.97 -0.54 2.12; In -2.30 0.32 0.78; Zn 0.91 2.18 0.81; O 1.00 2.19 -1.19; O -2.09 0.86 -1.50; O -0.44 -2.17 1.66; O 2.65 -1.52 0.99; O 2.38 1.27 1.75; In 2.58 -1.74 -1.11", "its_own_atoms'_wavenumbers_cm⁻¹": [759, 626, 563, 507, 333, 281], "highest_filled_Kohn–Sham_level,_where_it's_over_the_valence_edge_and_lies_at_the_defect,_from_the_conduction_edge_eV": {"r²SCAN": -1.09, "HSE06": -2.1, "DD-PBE0": -3.06, "HISS": -3.01, "HSE06, relaxed": -2.05}, "formation_energy_eV": {"r²SCAN": 5.77, "HSE06": 5.77, "DD-PBE0": 6.2, "HISS": 6.27, "HSE06, relaxed": 5.78}, "of_which_the_images'_correction_in_r²SCAN_eV": 0.09, "to_add_for_a_free_energy_eV": {"against": "1 bar of N₂ and 0.2 bar of O₂"}}, {"charge": "0", "starting_structures": "7, of which 1 shared their charge with a band, or had no bond to hold it", "its_anions": [{"atom": "N", "its_metals_(and_how_many_O_each_has)": "Ga at 1.93 Å (4 O), In at 2.08 Å (4 O), In at 2.16 Å (5 O), Zn at 2.39 Å (4 O)", "Bader_charge_e": -1.17, "spin": 0.69}], "atoms_with_at_least_0.1_of_the_hole's_spin": [{"atom": "N", "its_metals_(and_how_many_O_each_has)": "Ga at 1.93 Å (4 O), In at 2.08 Å (4 O), In at 2.16 Å (5 O), Zn at 2.39 Å (4 O)", "Bader_charge_e": -1.17, "spin": 0.69, "is_the_defect's_own_atom": true}], "from_the_chosen_site_Å": 0.11, "film's_change": {"furthest_move": "O by 0.17 Å"}, "atoms_within_3.5_Å_xyz": "N 0.00 0.00 0.00; Ga -0.28 0.98 1.64; In -1.89 -0.75 -0.42; In 1.50 -1.54 0.21; Zn 1.71 1.61 -0.45; O -1.75 -0.32 1.82; O 0.61 2.51 0.94; O 1.24 0.32 2.59; O 2.90 0.24 0.21; O -0.16 -2.97 0.13; O -1.44 -0.26 -2.60; O 1.10 -1.79 -2.12; O 1.50 1.06 -2.40; Ga 0.34 -0.39 -3.05; O -0.55 2.85 -1.86", "formation_energy_eV": {"r²SCAN": 4.87, "HSE06": 4.93, "DD-PBE0": 4.95, "HISS": 5.03, "HSE06, relaxed": 4.92}}, {"charge": "−1", "starting_structures": "25", "it_is": "a nitride ion", "its_anions": [{"atom": "N", "its_metals_(and_how_many_O_each_has)": "Ga at 1.92 Å (4 O), Zn at 2.01 Å (4 O), In at 2.05 Å (4 O), In at 2.13 Å (5 O)", "Bader_charge_e": -1.54}], "from_the_chosen_site_Å": 0.06, "film's_change": {"furthest_move": "In by 0.30 Å"}, "atoms_within_3.5_Å_xyz": "N 0.00 0.00 0.00; Ga -0.33 0.84 1.69; Zn 1.42 1.37 -0.42; In -1.86 -0.81 -0.29; In 1.40 -1.57 0.32; O -1.87 -0.38 1.96; O 0.55 2.48 1.09; O 2.87 0.20 0.28; O 1.23 0.25 2.67; O 1.05 -1.88 -2.08; O 1.47 0.99 -2.43; Ga 0.29 -0.47 -2.98; O -1.52 -0.38 -2.64; O -0.18 -3.09 0.21; O -0.59 2.78 -1.81", "its_own_atoms'_wavenumbers_cm⁻¹": [701, 594, 475], "highest_filled_Kohn–Sham_level,_where_it's_over_the_valence_edge_and_lies_at_the_defect,_from_the_conduction_edge_eV": {"r²SCAN": -0.61, "HSE06": -1.55, "DD-PBE0": -2.49, "HISS": -2.36, "HSE06, relaxed": -1.59}, "formation_energy_eV": {"r²SCAN": 4.43, "HSE06": 4.18, "DD-PBE0": 3.79, "HISS": 3.97, "HSE06, relaxed": 4.14}, "of_which_the_images'_correction_in_r²SCAN_eV": 0.12, "to_add_for_a_free_energy_eV": {"against": "1 bar of N₂ and 0.2 bar of O₂", "100 °C": -0.05}}], "between_the_charges'_forms_in_r²SCAN_Å": {"+1 and 0": 1.8, "+1 and −1": 1.8, "0 and −1": 0.1}, "levels_from_the_conduction_edge_eV": {"(+1/−1)": {"r²SCAN": -0.67, "HSE06": -0.8, "DD-PBE0": -1.21, "HISS": -1.15, "HSE06, relaxed": -0.82}, "(+1/0)": {"r²SCAN": -0.9, "HSE06": -0.84, "DD-PBE0": -1.26, "HISS": -1.24, "HSE06, relaxed": -0.86}, "(0/−1)": {"r²SCAN": -0.44, "HSE06": -0.76, "DD-PBE0": -1.16, "HISS": -1.06, "HSE06, relaxed": -0.79}}, "those_levels_over_the_valence_edge_eV": {"(+1/−1)": {"r²SCAN": 0.69, "HSE06": 1.69, "DD-PBE0": 2.25, "HISS": 2.27, "HSE06, relaxed": 1.68}, "(+1/0)": {"r²SCAN": 0.46, "HSE06": 1.65, "DD-PBE0": 2.2, "HISS": 2.18, "HSE06, relaxed": 1.65}, "(0/−1)": {"r²SCAN": 0.92, "HSE06": 1.73, "DD-PBE0": 2.3, "HISS": 2.36, "HSE06, relaxed": 1.72}}, "correlation_energy_U,_the_second_electron's_level_less_the_first's_eV": {"r²SCAN": 0.46, "HSE06": 0.08, "DD-PBE0": 0.1, "HISS": 0.18, "HSE06, relaxed": 0.07}, "stablest_of_these_charges_at_the_conduction_edge,_before_any_hop": {"r²SCAN": "−1", "HSE06": "−1", "DD-PBE0": "−1", "HISS": "−1", "HSE06, relaxed": "−1"}, "those_methods_agree_on_it": true, "repeats": [{"method": "Exact exchange with RPA correlation in our DFT code, on r²SCAN's orbitals, with a screening cutoff of 200 eV and at the same k-point and structures. The program warns of so coarse a mesh, but in one InGaZnO₄ cell a 2×2×2 one moved a level and two barriers of vacancies or H by under 0.01 eV (about 1% of a barrier). The gap and the edge are G₀W₀'s, on r²SCAN, with a 2×2×2 mesh and a screening cutoff of 100 eV, and the images' correction is r²SCAN's.", "cell's_gap_eV": 2.98, "level_(+1/−1)_from_the_conduction_edge_eV": -1.25}], "note_on_the_runs": "A run of rough relaxations has up to four, with the time of all and the steps of the longest.", "run_times": ["rough r²SCAN relaxations of a search, in our DFT code, 32 runs (168 atoms): 113 to 2,184 s each on 4 vCPUs (AMD EPYC, Intel Xeon).", "relaxations with a learned potential, and not DFT, 2 runs (168 atoms): 7 to 8 s each on one shared H100.", "r²SCAN relaxation and single point, in our DFT code, 4 runs (168 atoms): 226 to 942 s each on 8 vCPUs (AMD EPYC, Intel Xeon).", "single points in HSE06, DD-PBE0, HISS, with the search for lower states, in our DFT code, 3 runs (168 atoms): 55 to 98 s each on one H100.", "HSE06 relaxation and single point, in our DFT code, 3 runs (168 atoms): 23 to 49 s each on one H100.", "r²SCAN force constants by finite differences, in our DFT code, 3 runs (168 atoms): 257 to 814 s each on 8 vCPUs (AMD EPYC, Intel Xeon).", "the molecule N₂ in each method, with its modes, in our DFT code (2 atoms): 272 s on 8 vCPUs (Intel Xeon).", "the molecule O₂ in each method, in our DFT code (2 atoms): 53 s on one H100.", "single point with r²SCAN, then GW, in our DFT code (168 atoms): 39 s on one H100.", "single point with r²SCAN, then the RPA, in our DFT code, 2 runs (168 atoms): 91 to 97 s each on one H100.", "rough r²SCAN relaxations of a search, in our DFT code (168 atoms): 45 s on 8 vCPUs (AMD EPYC).", "single points in HSE06, DD-PBE0, HISS, with the search for lower states, in our DFT code (168 atoms): 45 s on one H200.", "HSE06 relaxation and single point, in our DFT code (168 atoms): 24 s on one H200.", "single points in r²SCAN, HSE06, DD-PBE0, HISS, with the search for lower states, in our DFT code (168 atoms): 126 s on one H200.", "single points in HSE06, with the search for lower states, in our DFT code (168 atoms): 35 s on one H200."]}